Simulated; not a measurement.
{"formula": "CePtSbH", "space_group": "P3m1", "property": "band gap", "method": {"name": "HSE06, without phonons or spin–orbit coupling", "program": "dft", "known_error": "In our tests HSE06 closed several narrow gaps, of up to 0.3 eV, and an optical one of 0.75 eV. A zero can also be false where the real crystal has a lower symmetry."}, "notes": ["The run keeps the crystal's symmetry, so it could miss a gap that needs orbitals or charges to order.", "The remaining notes are on the crystal's structure and ground state.", "r²SCAN leaves the 4f electron of trivalent Ce at the Fermi level, which can make an insulator a metal. A partly filled 4f shell has several states in r²SCAN, and a calculation can end in one that is up to 0.1 eV per atom above the lowest.", "r²SCAN can give a metal moments that are too large, or that the real one lacks, and can choose the wrong order."], "structure": {"cell": {"a": 4.566, "c": 4.2}, "sites": [["Ce", "1a", 0, 0, 0], ["Pt", "1b", "1/3", "2/3", 0.4321], ["Sb", "1c", "2/3", "1/3", 0.5269], ["H", "1b", "1/3", "2/3", 0.0277]], "relaxed_in": "r²SCAN", "starting_structure": "a calculated one from the Alexandria database"}, "values": {"band_gap_eV": 0.0}, "ground_state": {"method": "r²SCAN", "program": "dft", "energy_above_hull_meV_per_atom": 0, "band_gap_eV": 0.0, "band_gap_with_spin_orbit_eV": 0.0, "magnetic_order": "antiferromagnetic"}, "run_times": {"this_property": ["HSE06 single point with band energies (8 atoms, 96 k-points, bands at 11 k-points, spin-polarised): 21 min on 16 vCPUs (Intel Xeon).", "PBEsol+U single point, 2 runs (8 atoms, 18 k-points, spin-polarised): 6 to 25 s each on 4 vCPUs (AMD EPYC).", "PBEsol+U search for the lowest filling of the orbitals (8 atoms, 18 k-points, spin-polarised, light settings): 37 s on 4 vCPUs (AMD EPYC).", "HSE06 single point with band energies, with its SCF unconverged, 2 runs (8 atoms, 96 k-points, bands at 11 k-points, spin-polarised): 2.3 to 4.6 min each on 16 vCPUs (Intel Xeon).", "Together these used 7.5 vCPU-hours."]}}